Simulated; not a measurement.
{"formula": "Tl2CuMnBr5", "space_group": "Cmc2_1", "property": "relaxed structure and formation energy", "method": {"name": "r²SCAN+U+rVV10 (U = 1.7 eV on Mn)", "program": "our DFT code", "known_error": "On oxides and halides with a U in our tests, it missed measured formation enthalpies by 0.03 eV per atom and volumes by 2% on average. Its competing phases and elements may have used any of our builds. Put on one zero, their energies agreed within 0.13 meV per atom in nine of ten, but about one magnetic run in fifty ended in another state."}, "notes": ["A learned potential took the relaxation's first steps, and DFT finished it. No distortion of lower symmetry was looked for, except any that an order of spins or orbitals brings, so the crystal may be unstable against one.", "The values with spin–orbit coupling rest on a further run, with no atom moved and the spins started along c. All the others leave it out. In our tests on six compounds, our DFT code and VASP differed by 0.01 eV per atom on average in the coupling's effect on the formation energy.", "The hull is built from a list of measured and predicted phases of these elements, in the same method. Most of those were relaxed by a learned potential and then loosely by DFT, which in a few left the potential's cell as it was.", "The energies of the metals with a U, and of O₂, F₂ and Cl₂, each have a shift that is fitted to measured formation enthalpies.", "A label such as Tl1 counts that element's sites, in the structure's order.", "The formation energy is relative to hcp Tl, fcc Cu, Mn's fitted energy and solid Br₂.", "Our list of phases has no other structure of this formula, so none was compared.", "r²SCAN binds monovalent Cu in halides too weakly against divalent Cu and the metal, by 0.3 to 0.5 eV for each Cu atom in our tests against measurement. So it makes the real CuCl, CuBr and CuI unstable, and halides with less Cu too stable.", "In our tests on five chlorides and bromides, the gap in r²SCAN with a U was up to 1.5 eV too narrow.", "With spin–orbit coupling a gap in r²SCAN+U+rVV10 is usually too narrow, so it needn't be nearer the real one than the gap without.", "r²SCAN+U+rVV10 can choose the wrong magnetic order, or give one to a crystal that really has none."], "caution": "Some of these results are doubtful; see the notes after them.", "structure": {"cell": {"a": 4.069, "b": 18.501, "c": 13.565}, "sites": [["Tl", "4a", 0, 0.122, 0], ["Tl", "4a", 0, 0.1253, 0.3651], ["Cu", "4a", 0, 0.4461, 0.2743], ["Mn", "4a", 0, 0.1968, 0.6735], ["Br", "4a", 0, 0.0497, 0.675], ["Br", "4a", 0, 0.3021, 0.0415], ["Br", "4a", 0, 0.3067, 0.3128], ["Br", "4a", 0, 0.3403, 0.6807], ["Br", "4a", 0, 0.5022, 0.4311]], "relaxed_in": "r²SCAN+U+rVV10 (U = 1.7 eV on Mn)", "before_relaxation": {"source": "a calculated one from the Alexandria database", "space_group": "Cmc2_1", "cell": {"a": 4.127, "b": 19.791, "c": 13.667}, "sites": [["Tl", "4a", 0, 0.1206, 0], ["Tl", "4a", 0, 0.1234, 0.3774], ["Cu", "4a", 0, 0.4268, 0.2661], ["Mn", "4a", 0, 0.2075, 0.6746], ["Br", "4a", 0, 0.0724, 0.6658], ["Br", "4a", 0, 0.2897, 0.0428], ["Br", "4a", 0, 0.2994, 0.313], ["Br", "4a", 0, 0.3407, 0.6864], ["Br", "4a", 0, 0.4959, 0.4099]]}}, "values": {"formation_energy_eV_per_atom": -0.914, "energy_above_hull_meV_per_atom": 24, "band_gap_eV": 1.79, "gap_is_direct": false, "least_direct_gap_eV": 2.17, "density_g_per_cm3": 6.03, "volume_Å3_per_atom": 28.36, "magnetic_order": "antiferromagnetic", "kind_of_order_is_decided_in_this_method": true, "net_moment_μB_per_formula_unit": 0.0, "formation_energy_with_spin_orbit_eV_per_atom": -0.874, "band_gap_with_spin_orbit_eV": 1.49, "dimensions_of_bonding": 3, "is_polar": true, "nearest_neighbours_Å": {"Cu–Br": 2.37, "Mn–Br": 2.66, "Tl–Br": 3.18}, "neighbours": {"Tl1 and Tl2": "7 Br at 3.18 to 3.51 Å [more Br from 3.97 Å]", "Cu": "4 Br (1 at 2.37, 2 at 2.44 and 1 at 2.63 Å) [CuBr₄, with angles of 98, 105, 113 and 119°]", "Mn": "6 Br at 2.66 to 2.78 Å [MnBr₆ octahedron, angles 84 to 97°]", "Br1": "2 Cu at 2.44 Å (113° apart) and 1 Mn at 2.72 Å", "Br2": "2 Mn at 2.71 Å (97° apart) and 3 Tl (1 at 3.38 and 2 at 3.42 Å)", "Br3": "1 Cu at 2.63 Å, 2 Mn at 2.78 Å and 3 Tl (1 at 3.43 and 2 at 3.51 Å)", "Br4": "1 Mn at 2.66 Å and 4 Tl (2 at 3.26 and 2 at 3.29 Å)", "Br5": "1 Cu at 2.37 Å and 4 Tl (2 at 3.18 and 2 at 3.21 Å)"}, "shortest_distances_of_other_pairs_Å": {"Cu–Mn": 3.61, "Tl–Cu": 3.89}, "lowest_mixture_of_other_formulas": [{"formula": "TlMnBr3", "space_group": "Pnma", "share_of_atoms": 0.556, "formation_energy_eV_per_atom": -1.159, "structure_is_by_analogy": true}, {"formula": "Tl2CuBr3", "space_group": "Pnnm", "share_of_atoms": 0.333, "formation_energy_eV_per_atom": -0.763, "structure_is_by_analogy": true}, {"formula": "Cu3Br4", "space_group": "P-43m", "share_of_atoms": 0.097, "formation_energy_eV_per_atom": -0.405, "structure_is_from": "OQMD"}, {"formula": "Cu", "share_of_atoms": 0.014}], "energy_above_that_mixture_meV_per_atom": 24}, "notes_on_the_results": {"notes": ["The lowest orders that were compared lie within 1 meV per magnetic atom of each other, so in this method the crystal would order only below about 10 K, if at all, unless other pairs of spins couple more strongly.", "The crystal's relaxation moved far from the starting structure.", "Through its 7 Br, Tl1 shares faces with 2 Tl, edges with 4 Tl, 2 Cu and 3 Mn, and corners with 4 Tl and 2 Mn. Through its 7 Br, Tl2 shares faces with 2 Tl, edges with 4 Tl and 3 Mn, and corners with 4 Tl, 3 Cu and 2 Mn. Through its 4 Br, Cu shares edges with 2 Tl and 2 Mn, and corners with 3 Tl and 2 Cu (Cu–Br–Cu 113°). Through its 6 Br, Mn shares edges with 6 Tl, 2 Cu and 2 Mn, and corners with 4 Tl.", "Occupations of the d shells' natural orbitals, out of 1 for each spin, with U = 1.7 eV on Mn: Mn, majority 1.00 × 5 and minority 0.10, 0.09, 0.03 × 2, 0.02.", "The band gap is indirect, from Γ to a point near k = (0.49, 0.03, 0). The least direct gap lies at the zone-boundary point k = (0, 1, 0). Here k is in the reciprocal axes of the conventional cell."]}, "run_times": {"relaxation_and_ground_state": ["The learned potential PET-OMat, first guess at the structure, which DFT may not use (18 atoms): 11 s on 4 vCPUs (AMD EPYC).", "Our DFT code, r²SCAN+U+rVV10 single point, 4 runs (18 atoms, spin-polarised): from 37 s (24 k-points, light settings) to 48 s (20 k-points) on 4 vCPUs (Intel Xeon), summing to 2.8 min.", "Our DFT code, r²SCAN+U+rVV10 single point, 6 runs (spin-polarised, light settings): from 12 s (18 atoms, 20 k-points) to 32 s (36 atoms, 12 k-points) on 16 vCPUs, summing to 2.0 min.", "Our DFT code, r²SCAN+U+rVV10 relaxation, 3 runs (18 atoms, spin-polarised): from 43 s (80 k-points, 2 steps) to 85 s (20 k-points, 11 steps) on 16 vCPUs (Intel Xeon), summing to 2.9 min.", "Our DFT code, r²SCAN+U+rVV10 single point with band energies, 4 runs (18 atoms, spin-polarised): from 31 s (20 k-points, bands at 10 k-points) to 81 s (80 k-points, bands at 69 k-points) on 16 vCPUs (Intel Xeon), summing to 3.7 min.", "Our DFT code, r²SCAN+U+rVV10+SOC single point with band energies, 2 runs (18 atoms, 20 k-points): 73 s (bands at 10 k-points) and 86 s (with a search for the band edges over many further k-points) on 16 vCPUs (Intel Xeon).", "Together these used 3.2 vCPU-hours."]}}